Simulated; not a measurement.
{"formula": "Ni2NbGa", "space_group": "Fm-3m", "property": "Raman spectrum", "method": {"name": "harmonic modes at Γ, from force constants by perturbation theory in r²SCAN", "program": "The DFT code, with our own scripts for the modes and their symmetries", "known_error": "In our tests on 8 metals, half of 23 measured Raman lines were met within 2.1%, but three were 13 to 15% off."}, "notes": ["The lines' areas aren't calculated.", "The k-points can move a metal's low modes far: in our tests a denser mesh raised one by half in one metal, and made a large imaginary one real in another.", "The remaining notes are on the crystal's structure and ground state.", "A real form can lie above another if it is made at high pressure or temperature. DFT can also misrank two forms, as r²SCAN puts rutile above anatase, and hcp Co above bcc."], "caution": "Some of these results are doubtful; see the notes after them.", "values": {"lines_allowed_by_symmetry": 1, "strongest_line_cm-1": 129, "strongest_line_percent_of_area": null, "strongest_line_efficiency_1e-9_per_cm_per_sr": null, "total_efficiency_1e-9_per_cm_per_sr": null, "lines": [{"frequency_cm-1": 129, "symmetry": "T2g", "kinetic_energy_and_motion": "Ni 100%"}], "optical_modes_by_where_symmetry_allows_them": {"Raman": "T2g", "infrared": "2T1u"}}, "structure": {"cell": {"a": 5.934}, "sites": [["Ni", "8c", 0.25, 0.25, 0.25], ["Nb", "4a", 0, 0, 0], ["Ga", "4b", 0.5, 0.5, 0.5]], "relaxed_in": "r²SCAN", "starting_structure": "a calculated one from the Materials Project"}, "ground_state": {"method": "r²SCAN", "program": "dft", "energy_above_hull_meV_per_atom": 40, "magnetic_order": "none"}, "notes_on_the_results": {"notes": ["In r²SCAN the crystal has no gap, so any laser would be in resonance.", "A separate calculation of its harmonic spectrum, by frozen waves, found no imaginary mode at its own wavevectors.", "The remaining notes are on the crystal's structure and ground state.", "The crystal lies 40 meV per atom above another structure of this formula, one from Alexandria in space group P6_3/mmc."]}, "run_times": {"this_property": ["r²SCAN DFPT Γ-point phonons with their ground state (4 atoms, 16×16×16 k-mesh): 2.4 min on 16 vCPUs (AMD EPYC)."]}}